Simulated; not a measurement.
{"film": "amorphous In–Ga–Zn oxide (In:Ga:Zn = 1:1:2)", "defect": "one N in place of an O", "series": "N atoms in place of O in amorphous In–Ga–Zn oxide (In:Ga:Zn = 1:1:2), from site to site", "method": "Plane-wave PAW DFT in our DFT code, at the one k-point (¼, ¼, ¼) and at the film's own fixed lattice. r²SCAN found the structures, with the middle of a smooth cutoff at 330 eV in the searches and then at 540 eV. HSE06, DD-PBE0 and HISS are single points at those structures, at 510 eV. DD-PBE0 has 1/ε∞ = 0.28 of exact exchange, by the film's calculated ε∞, and HISS is a double range-separated hybrid. An even number of electrons was relaxed without spin, and then tested for a lower magnetic state in r²SCAN, but not in the hybrids. \"HSE06, relaxed\" is no single point, but has each structure converged again in HSE06. At each charge DFT relaxed starting structures about the site. Where a first round of those gave a form of the wanted sort, with an even number of electrons, a learned potential proposed more. The lowest form of that sort was taken, which needn't be the lowest in the cell. Where hops were searched, it then settled, step by step, into any lower minimum that it reaches with its charge kept, either over less than 0.2 eV or, if that minimum is no hop away, by a way no higher than its lowest hop. The film wasn't annealed about it. At −1 it's the ion N³⁻ at the chosen O's site, or within 2.5 Å of it. At 0 that N has one hole, and at +1 it's bonded to a neighbouring O, wherever the two then lie. A lone N with two holes, or one that is bonded to several O, wasn't searched. A single hole counts as trapped if two atoms have at least 0.45 of its spin in r²SCAN, by Hirshfeld's moments. r²SCAN tends to spread a hole, and to distort the film too little about it. It may find none where a hybrid would, and the hybrids' single points may bind one too weakly. That, or a missed form, would make the correlation energy U too low. A formation energy has the Fermi level at the same method's conduction edge, counts N from ½N₂ and O from ½O₂ at rest, and has Kumagai and Oba's correction for a charge's images. A level (q/q′) is the Fermi level at which those charges' lowest forms tie. Unless they say otherwise, levels are counted from the same method's conduction edge in the perfect cell, with its atoms at rest, so a positive one is in the band. The valence edge is that cell's highest filled level, and a level under it means that the holes would rather be in the band. Two charges' forms may lie at different places, and what is calculated from both then includes the energy of that move. The edges are from a 2×2×2 mesh through Γ. Electrons that spread over more than a quarter of the atoms are the band's, and give no value. Atoms' charges and spins, lengths and harmonic wavenumbers are r²SCAN's, the last with all but the defect's own atoms held. A free energy adds the ideal gases, those atoms' modes and an O₂'s spin states, less the chosen O's three modes for each O of the film that those atoms include or replace, and no other change in the film's vibrations or edges. To see whether the glass itself had relaxed, each of r²SCAN's forms was undone and relaxed, which can miss a gain. A form one hop away wasn't, and may include one. It's the end of a hop that was recorded, and others may end lower. In, Ga and Zn count as bonded to O, F or N within 2.65, 2.35 and 2.5 Å, and to Cl within 0.35 more. Two anions are bonded within 2.1 Å, or 2.3 with Cl. A metal's count of O leaves out an added O₂. Its bond to O is broken or made if it passes that length by 0.15 Å on both sides. Coordinates are in Å from the middle of the defect's anions, or from the O that has most of a lone hole, as are a form's distances to the chosen site and to other forms. The film's change leaves out any atom that is added or taken out, with its bonds.", "film's_making": "The film is modelled by 8 cubic, periodic and stoichiometric cells of 162 atoms, with no surface and no hydrogen of their own. A learned potential cooled each from a melt, at 30 K/ps from 1,900 to 700 K, at no pressure. Most compositions were cooled more slowly, but those like this one then tend to crystallise. r²SCAN relaxed the cells to zero pressure, though a cube keeps a shear stress of about 1 GPa, and aged them: it put a vacancy (neutral, and +2) or a proton at each O, or a hydride beside each metal atom, relaxed, undid that and relaxed again, and kept any form that was over 0.04 eV lower with no O–O or metal–metal bond. A wider search can still find lower ones. A sputtered or ALD film isn't made so, and its structure may differ.", "known_errors": "At 30 sites of ten such defects in three compositions, r²SCAN's search was repeated with up to twice the starts and other random shakes. Of their 55 forms, 51 kept their energy within 0.05 eV. The other four differed by 0.3 to 0.5 eV (20 to 35% of r²SCAN's mean gap), two each way, so a search can miss a lower form. In cells four times as large, relaxed again in r²SCAN at the lower cutoff and with no new search, 55 formation energies moved by 0.13 eV, and 39 levels by 0.12 (root mean squares; both about 9% of that gap). Those of charged added O, of two holes and of two trapped electrons moved by up to 0.5. At the same structures, 16 r²SCAN levels differed in VASP by 0.04 eV, and 47 formation energies by 0.08 (root mean squares; 3 and 6% of that gap). From each method's conduction edge, 27 two-electron levels of added O, and of N, F or Cl in an O's place, lay on average 0.60 eV higher in r²SCAN than in the RPA with G₀W₀'s edge, and 0.42 higher in HSE06 (20 and 14% of G₀W₀'s gap). DD-PBE0's and HISS's differed from the RPA's by 2 and 4% of it (root mean squares).", "lab_check": "No energy or level of this defect in an amorphous film was compared with a measurement, so those and their trends with composition are unchecked. In crystals, the enthalpies of making Zn₃N₂, GaN and InN from their metals' oxides and N₂, with O₂ given off, were compared with measured ones, at 298 K and with r²SCAN's harmonic modes. HSE06's were 8% too low (0.39 eV for each N; a root mean square), which misses our bar of 0.2 eV, DD-PBE0's 8%, r²SCAN's 6% and HISS's 3%. HSE06's changes between metals were off by 22% of the measured changes, within our bar of 50%. In crystalline ZnO, the (0/−1) level's depth under the conduction edge was compared with a measured optical threshold. HSE06's was 45% too shallow (0.95 eV), which misses our bar of 0.3 eV, r²SCAN's 72%, DD-PBE0's 30% and HISS's 27%, though a threshold can overstate a level's depth. There HSE06 puts most of the neutral form's hole on N, as is observed. The level's change between oxides is unchecked. HSE06's gap of amorphous InGaZnO₄ is 21% under measured ones, and DD-PBE0's and HISS's are 8 to 9% over.", "cell": {"atoms": "In18 Ga18 Zn36 O90", "side_Å": 12.81, "film's_density_g/cm³": 5.67}, "site": "cell 1, site 73 (In2Zn2), an O that was chosen at random, apart from its cell's others", "that_O_in_the_perfect_film": {"its_metals_(and_how_many_O_each_has)": "In at 2.04 Å (5 O), Zn at 2.07 Å (4 O), Zn at 2.10 Å (4 O), In at 2.17 Å (5 O)", "Bader_charge_e": -1.29, "electron's_potential_energy_over_the_mean_at_O_eV": -0.17, "atoms_within_3.5_Å_of_it_xyz": "O 0.00 0.00 0.00; In -1.14 -0.80 -1.50; Zn -0.41 -1.07 1.73; Zn 2.02 -0.26 0.54; In -0.22 2.03 0.72; O -0.76 0.74 2.49; O 1.31 -1.92 1.46; O -0.06 2.67 -1.36; O 2.42 1.57 1.16; O 0.09 -2.64 -1.91; O -0.26 -0.09 -3.26; O -2.26 -1.55 1.96; O 3.24 -0.29 -0.91; O -2.59 0.79 -2.11; Zn 0.29 1.81 -2.98"}, "cell's_gap_eV": {"r²SCAN": 1.35, "HSE06": 2.51, "DD-PBE0": 3.5, "HISS": 3.42, "HSE06, relaxed": 2.56}, "calculated_static_permittivity_in_the_correction": 11.5, "charges": [{"charge": "+1", "starting_structures": "51", "it_is": "N bonded to an O", "bonds": ["O–N at 1.528 Å"], "its_anions": [{"atom": "O", "its_metals_(and_how_many_O_each_has)": "Zn at 1.97 Å (4 O), Zn at 2.02 Å (4 O)", "Bader_charge_e": -0.88}, {"atom": "N", "its_metals_(and_how_many_O_each_has)": "Zn at 2.05 Å (3 O), In at 2.18 Å (4 O), In at 2.29 Å (4 O)", "Bader_charge_e": -0.83}], "from_the_chosen_site_Å": 1.56, "film's_change": {"furthest_move": "Zn by 1.31 Å", "move_over_0.5_Å": "6 Zn, 2 In and 6 O", "bonds_broken": "2 In–O and 6 Zn–O", "bonds_made": "3 In–O and 7 Zn–O"}, "atoms_within_3.5_Å_xyz": "O -0.18 -0.07 0.74; N 0.18 0.07 -0.74; Zn 2.04 -0.78 -0.66; Zn -2.07 -0.59 0.99; In 0.14 2.24 -0.91; Zn 0.20 1.31 2.16; In -1.02 -1.20 -2.21; O -1.74 -2.10 -0.17; O 1.53 -2.67 0.09; O 2.99 0.78 0.12; O 0.13 2.93 1.11; Zn -0.37 -3.14 0.58", "its_own_atoms'_wavenumbers_cm⁻¹": [718, 574, 494, 426, 320, 228], "highest_filled_Kohn–Sham_level,_where_it's_over_the_valence_edge_and_lies_at_the_defect,_from_the_conduction_edge_eV": {"r²SCAN": -1.05, "HSE06": -2.11, "DD-PBE0": -3.08, "HISS": -2.97, "HSE06, relaxed": -2.07}, "formation_energy_eV": {"r²SCAN": 5.0, "HSE06": 5.2, "DD-PBE0": 5.69, "HISS": 5.99, "HSE06, relaxed": 5.23}, "of_which_the_images'_correction_in_r²SCAN_eV": 0.1, "to_add_for_a_free_energy_eV": {"against": "1 bar of N₂ and 0.2 bar of O₂"}}, {"charge": "0", "starting_structures": "7, of which 1 shared their charge with a band, or had no bond to hold it", "its_anions": [{"atom": "N", "its_metals_(and_how_many_O_each_has)": "Zn at 2.01 Å (3 O), In at 2.10 Å (4 O), In at 2.15 Å (4 O), Zn at 2.22 Å (3 O)", "Bader_charge_e": -1.18, "spin": 0.66}], "atoms_with_at_least_0.1_of_the_hole's_spin": [{"atom": "N", "its_metals_(and_how_many_O_each_has)": "Zn at 2.01 Å (3 O), In at 2.10 Å (4 O), In at 2.15 Å (4 O), Zn at 2.22 Å (3 O)", "Bader_charge_e": -1.18, "spin": 0.66, "is_the_defect's_own_atom": true}], "from_the_chosen_site_Å": 0.14, "film's_change": {"furthest_move": "O by 0.81 Å", "move_over_0.5_Å": "1 O", "bonds_broken": "1 Zn–O", "bonds_made": "1 In–O"}, "atoms_within_3.5_Å_xyz": "N 0.00 0.00 0.00; Zn 1.93 -0.32 0.50; In -1.25 -0.89 -1.43; In -0.41 2.00 0.68; Zn -0.43 -1.20 1.82; O -0.87 0.60 2.45; O 1.25 -2.06 1.47; O -0.22 2.60 -1.41; O 2.61 1.32 1.33; O -0.40 -0.19 -3.22; O 3.18 -0.43 -0.92; O -0.02 -2.75 -1.90; Zn 0.16 1.70 -3.00; O -2.30 -1.70 1.94", "formation_energy_eV": {"r²SCAN": 4.51, "HSE06": 4.61, "DD-PBE0": 4.62, "HISS": 4.67, "HSE06, relaxed": 4.6}}, {"charge": "−1", "starting_structures": "25", "it_is": "a nitride ion", "its_anions": [{"atom": "N", "its_metals_(and_how_many_O_each_has)": "Zn at 1.96 Å (3 O), Zn at 2.00 Å (3 O), In at 2.04 Å (4 O), In at 2.10 Å (4 O)", "Bader_charge_e": -1.52}], "from_the_chosen_site_Å": 0.06, "film's_change": {"furthest_move": "O by 0.81 Å", "move_over_0.5_Å": "1 O", "bonds_broken": "1 Zn–O", "bonds_made": "1 In–O"}, "atoms_within_3.5_Å_xyz": "N 0.00 0.00 0.00; Zn 1.91 -0.21 0.37; Zn -0.42 -1.04 1.65; In -1.17 -0.76 -1.49; In -0.39 1.96 0.65; O 1.32 -2.01 1.45; O -0.88 0.69 2.57; O -0.18 2.70 -1.45; O 2.67 1.40 1.25; O 0.03 -2.68 -1.94; O -0.35 -0.10 -3.32; O -2.31 -1.62 1.94; O 3.30 -0.37 -0.94", "its_own_atoms'_wavenumbers_cm⁻¹": [690, 558, 448], "highest_filled_Kohn–Sham_level,_where_it's_over_the_valence_edge_and_lies_at_the_defect,_from_the_conduction_edge_eV": {"r²SCAN": -0.6, "HSE06": -1.6, "DD-PBE0": -2.56, "HISS": -2.4, "HSE06, relaxed": -1.65}, "formation_energy_eV": {"r²SCAN": 3.91, "HSE06": 3.59, "DD-PBE0": 3.19, "HISS": 3.32, "HSE06, relaxed": 3.56}, "of_which_the_images'_correction_in_r²SCAN_eV": 0.13, "to_add_for_a_free_energy_eV": {"against": "1 bar of N₂ and 0.2 bar of O₂", "100 °C": -0.04}}], "between_the_charges'_forms_in_r²SCAN_Å": {"+1 and 0": 1.5, "+1 and −1": 1.5, "0 and −1": 0.1}, "levels_from_the_conduction_edge_eV": {"(+1/−1)": {"r²SCAN": -0.54, "HSE06": -0.8, "DD-PBE0": -1.25, "HISS": -1.33, "HSE06, relaxed": -0.84}, "(+1/0)": {"r²SCAN": -0.48, "HSE06": -0.59, "DD-PBE0": -1.07, "HISS": -1.31, "HSE06, relaxed": -0.63}, "(0/−1)": {"r²SCAN": -0.61, "HSE06": -1.01, "DD-PBE0": -1.43, "HISS": -1.35, "HSE06, relaxed": -1.04}}, "those_levels_over_the_valence_edge_eV": {"(+1/−1)": {"r²SCAN": 0.81, "HSE06": 1.71, "DD-PBE0": 2.25, "HISS": 2.09, "HSE06, relaxed": 1.73}, "(+1/0)": {"r²SCAN": 0.87, "HSE06": 1.92, "DD-PBE0": 2.43, "HISS": 2.11, "HSE06, relaxed": 1.93}, "(0/−1)": {"r²SCAN": 0.75, "HSE06": 1.5, "DD-PBE0": 2.07, "HISS": 2.07, "HSE06, relaxed": 1.52}}, "correlation_energy_U,_the_second_electron's_level_less_the_first's_eV": {"r²SCAN": -0.12, "HSE06": -0.42, "DD-PBE0": -0.36, "HISS": -0.03, "HSE06, relaxed": -0.41}, "stablest_of_these_charges_at_the_conduction_edge,_before_any_hop": {"r²SCAN": "−1", "HSE06": "−1", "DD-PBE0": "−1", "HISS": "−1", "HSE06, relaxed": "−1"}, "those_methods_agree_on_it": true, "formation_energy_of_this_site's_bare_vacancy,_before_any_settling_elsewhere,_by_charge_eV": {"+2": {"r²SCAN": 3.65, "HSE06": 4.01, "DD-PBE0": 4.94, "HISS": 5.29, "HSE06, relaxed": 4.07}, "0": {"r²SCAN": 2.88, "HSE06": 2.69, "DD-PBE0": 2.77, "HISS": 3.24, "HSE06, relaxed": 2.68}}, "energy_of_filling_it_from_½N₂,_with_electrons_at_the_conduction_edge_eV": {"from charge 0 to −1": {"r²SCAN": 1.02, "HSE06": 0.91, "DD-PBE0": 0.42, "HISS": 0.09, "HSE06, relaxed": 0.88}, "from charge +2 to −1": {"r²SCAN": 0.26, "HSE06": -0.42, "DD-PBE0": -1.75, "HISS": -1.97, "HSE06, relaxed": -0.52}}, "note_on_the_runs": "A run of rough relaxations has up to four, with the time of all and the steps of the longest.", "run_times": ["rough r²SCAN relaxations of a search, in our DFT code, 38 runs (162 atoms): 51 to 2,321 s each on 4 vCPUs (AMD EPYC, Intel Xeon).", "relaxations with a learned potential, and not DFT, 2 runs (162 atoms): 3 to 6 s each on one shared H100.", "r²SCAN relaxation and single point, in our DFT code, 6 runs (162 atoms): 277 to 623 s each on 8 vCPUs (AMD EPYC, Intel Xeon).", "single points in HSE06, DD-PBE0, HISS, with the search for lower states, in our DFT code, 3 runs (162 atoms): 53 to 117 s each on one H100.", "HSE06 relaxation and single point, in our DFT code, 3 runs (162 atoms): 25 to 49 s each on one H100.", "r²SCAN force constants by finite differences, in our DFT code, 3 runs (162 atoms): 216 to 637 s each on 8 vCPUs (AMD EPYC, Intel Xeon).", "the molecule N₂ in each method, with its modes, in our DFT code (2 atoms): 185 s on 8 vCPUs (Intel Xeon).", "the molecule O₂ in each method, in our DFT code (2 atoms): 54 s on one H200.", "rough r²SCAN relaxations of a search, in our DFT code (162 atoms): 8 s on one H200.", "r²SCAN relaxation and single point, in our DFT code (162 atoms): 14 s on one H200.", "single points in HSE06, DD-PBE0, HISS, with the search for lower states, in our DFT code (162 atoms): 40 s on one H200.", "HSE06 relaxation and single point, in our DFT code (162 atoms): 21 s on one H200.", "single points in r²SCAN, HSE06, DD-PBE0, HISS, with the search for lower states, in our DFT code (162 atoms): 114 s on one H200.", "single points in HSE06, with the search for lower states, in our DFT code (162 atoms): 39 s on one H200."]}